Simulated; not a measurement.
{"step": "cyclo[C(CH3)(O)CHCHCHCH]* → (MeCp)* + O*", "abbreviations": {"MeCp": "methylcyclopentadienyl, C6H7"}, "face": "Rh(100)", "about": "Part of a network of reactions for the thermal atomic layer deposition of Rh on itself. The slab was cut from the crystal at rev-vdW-DF2's lattice (a = 3.811 Å), and is 7.6 Å thick, with its lowest 60% of atoms held. In rev-vdW-DF2 its surface energy is 14% above that of the lowest face that was tried, (111). In rev-vdW-DF2's tests of this slab with Cl, CO and an adatom, a finer k-mesh than the energies' moved an energy of adsorption by up to 0.01 eV (0.6%), a wider cell (where the site was the same) by 0.007 eV (0.4%), and more held layers by 0.02 eV (1.1%), where the percentages are of those energies' mean size.", "method": "Plane-wave PAW DFT in our DFT code. rev-vdW-DF2 made the structures and vibrations, from starts that learned potentials proposed, and r²SCAN+rVV10, optB88-vdW and RPBE are single points on those structures. optB88-vdW is close kin to rev-vdW-DF2, so their agreement shows little, and RPBE has no dispersion, so it binds large fragments too weakly. A star marks what is adsorbed. Each fragment is alone in its cell on a clean face, where a film that grows is crowded and rough. Energies are electronic, with no zero-point energy unless they say so. The slab is Rh80, with its lowest 48 atoms held, in a cell of 1.16 nm² by 25 Å, with a dipole correction. Its k-mesh is 2×2 shifted for structures and 3×3 for energies, which are extrapolated from a Gaussian smearing of 0.2 eV. Each energy had a search for lower electronic states. rev-vdW-DF2's also tested for a magnet, and the other methods have spin only where it found one. Wavenumbers are with the slab held still, so by the reduced mass the stretch of a bond to one of its atoms is too low, by up to about half where that atom is much the lighter. Reactants and products are each at their lowest found, and apart, from runs that aren't among those timed here. Atoms count as bonded within 1.22 times the sum of their covalent radii plus 0.1 Å, and hollows of different stacking aren't told apart.", "search": "The learned potential PET-MAD began 18 scans and 40 guesses with the bonds half made, and refined the lowest, which it also tried at 24 other places. Another learned potential climbed from 32 copies of the lowest tops. DFT tried 3 of the lowest paths, and a lower one may exist. Moves between sites and conformers are taken to be faster than the step. One calculator jumped between all these structures, which is the likely cause of any warning on its trajectory's energy.", "known_errors": ["Against 15 barriers of small molecules on Ru, Rh, Ir and NiAl, derived from measurements (three are those of functionals that match molecular beams, one of them RPBE), the mean absolute error was 0.41 eV (46% of the mean size) in rev-vdW-DF2, 0.50 (55%) in r²SCAN+rVV10, 0.35 (39%) in optB88-vdW and 0.16 (18%) in RPBE. On average rev-vdW-DF2 put the 7 from the gas 0.56 eV (77%) too low, the 5 splittings on the surface 0.29 eV (31%) too low and the 3 recombinations 0.28 eV (22%) too high. In rev-vdW-DF2, 29 differences between them of over 0.2 eV (0.87 on average) were 58% off, and 86% had the right sign. So rev-vdW-DF2 missed our pass mark (0.2 eV and 25%, with differences under 50% off and 85% right in sign). RPBE met it. Trends between faces are barely tested. No measured case had a halogen, a precursor or a large ligand, or was on Mo or a silicide.", "A random 162 steps were searched again on PET-MAD alone, about three times as hard and from another seed. In rev-vdW-DF2 its top was over 0.1 eV lower (about 14% of a typical barrier) in 24, and that much higher in 11. Only 10 of the lower ones were converged saddles that lead to the products, and those were at most 0.5 eV lower.", "As a test of the program alone, VASP made r²SCAN+rVV10 single points on the same structures for 1099 steps of smaller fragments without spin. Its barriers differed from our DFT code's by a mean 0.004 eV (0.6% of their mean size), and by at most 0.03."], "outcome": "The top is a saddle that was converged on DFT's forces, with a negative curvature along its mode. DFT relaxations from its two sides gave the structures before and after it. Those could stop at 0.05 eV/Å, so either may be a shelf and no true minimum.", "top_above_the_reactants_eV": {"rev-vdW-DF2": 0.68, "r²SCAN+rVV10": 0.76, "optB88-vdW": 0.69, "RPBE": 0.73, "range": "0.08 eV, 11% of their mean size (0.08 eV without RPBE)"}, "reaction_energy_eV": {"rev-vdW-DF2": -0.72, "r²SCAN+rVV10": -0.79, "optB88-vdW": -0.69, "RPBE": -0.59, "range": "0.20 eV, 29% of their mean size (0.10 eV without RPBE)", "signs": "agree"}, "rates": {"about": "By transition-state theory, at kT/h over the highest in free energy of the top and the two sides, with no tunnelling, diffusion or count of equivalent paths. Where two fragments meet, a constant is per site, and is to be multiplied by both coverages. The adsorbate's atoms vibrate harmonically on a rigid slab, with imaginary modes and those under 50 cm⁻¹ raised to that, which understates the entropy of what is loosely bound.", "°C": [200, 300, 400], "forward": {"rev-vdW-DF2_zero_point_change_to_the_top_eV": -0.1, "rev-vdW-DF2_prefactor_over_the_top_at_300_°C_per_s": "1.2e+13", "log10_rate_constant_per_s": {"rev-vdW-DF2": [6.8, 8.0, 8.8], "r²SCAN+rVV10": [5.9, 7.3, 8.2], "optB88-vdW": [6.6, 7.8, 8.7], "RPBE": [6.2, 7.5, 8.4], "range": [0.9, 0.7, 0.6], "range_without_RPBE": [0.9, 0.7, 0.6]}}, "backward": {"rev-vdW-DF2_zero_point_change_to_the_top_eV": -0.01, "rev-vdW-DF2_prefactor_over_the_top_at_300_°C_per_s": "7.1e+11", "log10_rate_constant_per_s": {"rev-vdW-DF2": [-2.9, -0.4, 1.4], "r²SCAN+rVV10": [-4.6, -1.8, 0.2], "optB88-vdW": [-2.9, -0.3, 1.5], "RPBE": [-2.2, 0.2, 1.9], "range": [2.4, 2.0, 1.7], "range_without_RPBE": [1.7, 1.5, 1.3]}}}, "in_rev-vdW-DF2": {"apart": {"cyclo[C(CH3)(O)CHCHCHCH]*": "O to 2 Rh; C to 1 Rh (×4)", "(MeCp)*": "C to 1 Rh (×4); C to 2 Rh", "O*": "O to 4 Rh"}, "along_the_path": {"before": {"eV_against_the_top_on_the_structures_mesh": -0.65, "parting_C5–O6_Å": 1.45, "bonded": "O to 2 Rh; C to 1 Rh (×4)"}, "top": {"eV_against_the_top_on_the_structures_mesh": 0.0, "parting_C5–O6_Å": 2.06, "bonded": "O to 2 Rh; C to 1 Rh (×2); C to 2 Rh (×2)"}, "after": {"eV_against_the_top_on_the_structures_mesh": -1.4, "parting_C5–O6_Å": 4.25, "bonded": "C to 2 Rh; O to 4 Rh; C to 1 Rh (×4)"}}, "at_the_top": {"bonds_to_the_slab_Å": {"O6–Rh(s)": [1.95, 1.95], "C7–Rh(s)": [2.13], "C9–Rh(s)": [2.21, 2.43], "C11–Rh(s)": [2.21, 2.43], "C13–Rh(s)": [2.13]}, "own_bonds_Å": {"C1–C5": 1.49, "C5–C7": 1.46, "C7–C9": 1.46, "C9–C11": 1.49, "C5–C13": 1.46, "C11–C13": 1.46}, "bader_charge_e": -0.74, "bader_charges_e": {"C1": 0.06, "C5": 0.11, "O6": -0.74, "C7": -0.09, "C9": -0.14, "C11": -0.14, "C13": -0.09}, "work_function_eV": {"clean": 5.37, "with_it": 4.45}, "d_band_centre_of_the_bonded_atoms_when_clean_eV": -1.69, "largest_move_of_a_slab_atom_Å": 0.12, "wavenumbers_cm-1": "320i 105 112 173 213 234 275 299 300 410 414 449 523 565 625 704 758 773 814 866 885 920 926 981 987 1006 1142 1178 1237 1241 1270 1346 1360 1420 1424 2864 2876 2918 2996 3037 3072 3074", "structure_Å": "C1 0.00 0.00 3.83; H2 0.00 -0.65 4.72; H3 0.89 0.64 3.86; H4 -0.89 0.64 3.86; C5 0.00 -0.86 2.60; O6 0.00 0.85 1.45; C7 -1.18 -1.64 2.22; H8 -2.14 -1.45 2.70; C9 -0.74 -2.97 1.83; H10 -1.31 -3.86 2.18; C11 0.74 -2.97 1.83; H12 1.31 -3.86 2.18; C13 1.18 -1.64 2.22; H14 2.14 -1.45 2.70; Rh(s) -1.40 0.93 0.10; Rh(s) 1.40 0.93 0.10; Rh(s) -1.41 -1.75 0.11; Rh(s) -1.38 -4.48 0.03; Rh(s) 1.37 -4.48 0.03; Rh(s) 1.41 -1.75 0.11"}}, "run_times": ["a search for a fragment's poses with the learned potential PET-MAD (94 atoms): 723 s on 16 vCPUs (AMD EPYC).", "a search for a step's saddles with the learned potential PET-MAD (94 atoms): 992 s on 16 vCPUs (AMD EPYC).", "rev-vdW-DF2 search for a saddle and its ends in our DFT code, with the learned potential PET-MAD choosing the steps (94 atoms): 1,220 s on 16 vCPUs (Intel Xeon).", "rev-vdW-DF2 relaxation of a slab in our DFT code (80 atoms): 67 s on 16 vCPUs (Intel Xeon).", "rev-vdW-DF2 single point on a slab in our DFT code, with a search for lower electronic states, 3 runs (80 to 94 atoms): 36 to 509 s each on 16 vCPUs (AMD EPYC).", "r²SCAN+rVV10 single point on a slab in our DFT code, with a search for lower electronic states, 2 runs (80 to 94 atoms): 157 to 180 s each on 16 vCPUs (AMD EPYC).", "optB88-vdW single point on a slab in our DFT code, with a search for lower electronic states, 2 runs (80 to 94 atoms): 81 to 129 s each on 16 vCPUs (AMD EPYC, Intel Xeon).", "RPBE single point on a slab in our DFT code, with a search for lower electronic states, 2 runs (80 to 94 atoms): 153 to 167 s each on 16 vCPUs (Intel Xeon).", "searches for saddles and their ends with a learned potential, and not DFT (94 atoms): 21 s on one shared H100.", "rev-vdW-DF2 force constants of an adsorbate by finite differences in our DFT code, 3 runs (94 atoms): 743 to 1,202 s each on 16 vCPUs (AMD EPYC, Intel Xeon)."]}